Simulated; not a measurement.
{"title": "A matched pair for the selective deposition of Ru: Ru(dmbd)(CO)₃, with no inhibitor, on Ru(0001) and on ZrO₂", "precursor": "Ru(dmbd)(CO)₃ [tricarbonyl(2,3-dimethylbutadiene)ruthenium]", "co-reactant": "H₂ [hydrogen]", "series": ["Selective deposition: each precursor, with no inhibitor, on two surfaces. The first is bare Ru(0001), and the second is hydroxylated monoclinic ZrO₂(-111), with 4.5 bridging OH per nm²", "Selective deposition: Ru(dmbd)(CO)₃ [tricarbonyl(2,3-dimethylbutadiene)ruthenium], with no inhibitor, on two surfaces. The first is bare Ru(0001), and the second is each member in turn"], "method": "Plane-wave PAW DFT, on periodic slabs. Learned potentials quenched any glass and proposed the poses and paths, and r²SCAN+rVV10 refined the lowest, so it gives the structures, bond lengths and charges. The other functionals' energies are single points on those structures, with hybrids only where the slab has a gap. A lower pose or path may exist, and only a few sorts of first reaction were searched.", "known_errors": "Such calculations failed our test of whether they predict a measured selectivity. A kinetic rule, which we fixed beforehand, turned their energies into a call of growth on one surface, on the other, or with no selectivity. It was right for 22 of 50 published cases (44%), where always saying “no selectivity” is right for 25. Of the 25 selective cases it got 6 and had 3 backwards, and it called 9 of the other 25 selective. Where all the functionals agreed it was right for 19 of 38. On 24 further cases it got 11, as does that same guess. This tests the slabs, the energies and that rule together, and says nothing of any one energy's accuracy. The simpler comparisons of rates that are given here weren't tested themselves, and neither they nor the methods' agreement should be read as a forecast of whether or where a film grows. Each surface is one small, ideal patch, which is taken to stay as it is. A rate is that of the most reactive site that was found, however scarce, so a face with few such sites can seem as reactive as one with many. Steps, grain boundaries, dirt, later reactions, the precursor's decomposition in the gas and the growth of nuclei are left out, so a ratio of first steps' rates isn't a film's selectivity. This method's transition states missed our check against measurements: r²SCAN+rVV10 put 18 of 19, mostly of small molecules on silicon and metals, lower against the gas than experiments do, and was off by 0.38 eV on average (76% of their mean size, or 3.7 decades in a rate at 250 °C), and rev-vdW-DF2 by 0.30 eV (59%). A second check judged r²SCAN+rVV10's mean errors by pass marks that we fixed beforehand. Its measurements are mostly of small molecules, and its desorptions mostly of weakly bound ones, near 200 K. The 55 free-energy barriers to desorption from metals were 22% off, mostly too high, which passes, but is no better than guessing one value for all (rev-vdW-DF2 was 30% off, mostly too low, and misses). Without Au and Ag r²SCAN+rVV10's error is 32%, which would miss. The 31 on bare oxides and graphite were 18% off, which passes (rev-vdW-DF2 was 29% off, and misses). The 20 prefactors of desorption were 1.5 decades off, mostly too high, which only just passes, but is no better than guessing one value for all. The 16 free-energy barriers to a first reaction on metals were 26% off, mostly too low, which misses (rev-vdW-DF2 was 26% off, mostly too low, and misses). The 14 free-energy barriers to a layer's decomposition on metals were 51% off, mostly too high, which misses, and is no better than guessing one value for all (rev-vdW-DF2 was 50% off, and misses). The worst was four times too high, in a perfect layer that left its fragments no free site, and 3 more layers gave no value. The 10 chances that a precursor reacts at a collision were 4.2 decades off, too high in 8, which misses, and is no better than guessing one value for all (rev-vdW-DF2 was 4.0 decades off, too high in 8, and misses). About half of those references are our estimates from the dose that saturates a face, whereas the calculation is for its best site. The 12 chances that H₂ or CH₄ reacts at a collision with a metal were 1.6 decades off, too high in 12, which passes (rev-vdW-DF2 was 1.0 decades off, too high in 10, and passes). The 43 full layers' densities were 27% off, which misses. On metals the outcome was right for 42 of 43 molecules that react on heating, and 18 of 27 that leave whole, which misses. Another 5 of its slowest cases hadn't ended. No rate was checked for a precursor of Mo, Ru or Hf, on a native oxide, or for any precursor on a layer.", "definitions": "Energies are electronic ones, in eV, with no zero-point term. A binding energy, a top and a reaction energy count from the surface and the molecule apart, and are negative where they lie lower. A reaction's top is its highest saddle, or what stands in for one, and its products may lie higher still. Its barrier is that top above the whole molecule's bound state, as it's given. No barrier was searched between that state and the gas or a path's start, so the desorption barrier is taken as the binding's size. A reaction's values are those of the site where its path was followed, and its product may lie lower at another. A table of the fastest reaction's rates takes each method's own fastest at each temperature. A star marks what is bound to the surface, and ·H a molecule or ligand that has taken up a hydrogen.", "rates": {"about": "Rates are by transition-state theory, from each named method's energies on r²SCAN+rVV10's structures, with a value for each temperature. The spread is the range of the methods' logarithms. rev-vdW-DF2 and optB88-vdW are close kin, so their agreement shows little. Gases are ideal, with their translation, rigid rotation, symmetry number and spin. Calculated vibrations are r²SCAN+rVV10's harmonic ones, of the whole molecule and of the surface's light atoms that it engages. A small imaginary one counts as real, and any under 50 cm⁻¹ is raised to that. Estimated vibrations come from a rule of ours, which turns a gas's rigid motions into soft vibrations and is fitted to calculated ones, so their prefactors are only typical ones. On 919 calculated states, most of them outside that fit, it misses the free energy's thermal part by 12% on average (about 13-fold in a rate at 280 °C), and by far more with bulky ligands, so it's shifted to match a like calculated state where there is one. Where H₂ meets a precursor's fragment, the estimate for a top or an added product is instead the median of the like calculated ones, which misses those by 7% on average. Every site is taken to cover 0.2 nm², to match the calculated one, to ignore its neighbours and to trap each molecule that strikes it while it's empty. Desorption follows from that by detailed balance. “At once” marks a constant over kT/h, about 10¹³ s⁻¹, where this theory fails and no spread is given. A reaction's rate is how fast an unreacted site is converted for good, if that were its only reaction. A product can fall back until its by-product leaves, or until a further step uses it up, which is assumed to take a second. Only the time that a site spends unreacted is counted, so a rate can exceed that step's. A reaction with no barrier, whose product lies below the bound molecule, is taken straight from the gas, with no wait as that molecule, so its rate is an upper limit. An H atom that splits off an arriving molecule on a metal is assumed not to return. The rate includes the wait for a molecule, so it can't exceed the collisions, and methods that all reach that limit may still differ on the barrier. Tunnelling, other conformers and a weakly bound molecule's free gliding are left out, so the spread isn't the whole error. These are single steps on an ideal face, and not rates of growth.", "celsius": [150, 250, 350], "pressures_Pa": {"precursor": 10, "co-reactant": 100}}, "surfaces": {"Ru(0001)": {"is": "bare Ru(0001)", "work_function_eV": {"r²SCAN+rVV10": 5.15}}, "ZrO₂": {"is": "hydroxylated monoclinic ZrO₂(-111), with 4.5 bridging OH per nm²", "note": "Every OH bridges two Zr, whereas half of those on the like face of HfO₂ are terminal, so the two differ in their sites as well as their cation.", "slab's_band_edges_from_the_vacuum_eV": {"r²SCAN+rVV10": {"highest_filled": -6.52, "lowest_empty": -2.09}, "HSE06-D3(BJ)": {"highest_filled": -7.22, "lowest_empty": -1.67}}}}, "precursor_on_the_clean_surfaces": {"Ru(0001)": {"cell": "1.01 nm², 64 atoms before the gas, 3×3 k-points and 540 eV", "whole_molecule": {"held_by": "9 bonds between its C and the face's Ru, 3 bonds between its O and the face's Ru and 3 bonds between its Ru and the face's Ru", "shortest_distances_Å": {"its C to the face's Ru": 2.13, "its O to the face's Ru": 2.13, "its Ru to the face's Ru": 2.76}, "its_most_stretched_bond": "C–O, by 9%", "bader_charge_of_the_bound_molecule_e": -1.48, "binding_energy_eV": {"r²SCAN+rVV10": -4.14, "rev-vdW-DF2": -3.49, "optB88-vdW": -3.22, "spread": "0.92 eV (22%)"}, "vibrations": "calculated", "desorption": {"log10_prefactor_per_second_at_250_C": 20.8, "log10_rate_constant_per_second": {"r²SCAN+rVV10": [-28.4, -19.0, -12.6], "rev-vdW-DF2": [-20.7, -12.7, -7.4], "optB88-vdW": [-17.4, -10.1, -5.1], "spread": [11.0, 8.9, 7.5]}}}, "fastest_reaction_by_r²SCAN+rVV10_at_250_C": {"equation": "Ru(dmbd)(CO)₃ → Ru(dmbd)(CO)₂* + CO*", "doubts": ["Some of these results are doubtful; see the notes after them."], "sort": "scission of its Ru–CO bond", "bader_charge_of_the_gas's_atoms_at_its_end_e": -1.04, "reaction_energy_eV": {"r²SCAN+rVV10": -4.6, "rev-vdW-DF2": -3.95, "optB88-vdW": -3.8, "spread": "0.80 eV (17%)"}, "vibrations": "calculated", "notes_on_the_results": {"doubts": ["No barrier was found on the path to its product, so its rate is an upper limit.", "Its reaction energy is that of a lower form of the product, to which no way was calculated."]}}, "log10_rate_of_the_fastest_reaction_per_site_per_second": {"r²SCAN+rVV10": [4.2, 4.1, 4.1], "rev-vdW-DF2": [4.2, 4.1, 4.1], "optB88-vdW": [4.2, 4.1, 4.1], "spread": [0.0, 0.0, 0.0]}, "other_reactions": [{"equation": "Ru(dmbd)(CO)₃ → C₉H₉O₃Ru* + H*, by C–H scission", "doubts": ["Some of these results are doubtful; see the notes after them."], "r²SCAN+rVV10": {"top_eV": -3.85, "reaction_energy_eV": -4.82}, "notes_on_the_results": {"doubts": ["In its product's settled form a further bond (Ru–C) is 43% longer than in the gas, and so has all but parted.", "Its reaction energy is that of a lower form of the product, to which no way was calculated."]}}]}, "ZrO₂": {"cell": "1.33 nm², 126 atoms before the gas, 1×1 k-points and 540 eV", "whole_molecule": {"held_by": "no bond or hydrogen bond, going by distances", "shortest_distances_Å": {"its H to the face's Zr": 2.51}, "bader_charge_of_the_bound_molecule_e": 0.0, "binding_energy_eV": {"r²SCAN+rVV10": -0.94, "rev-vdW-DF2": -0.74, "optB88-vdW": -1.0, "HSE06-D3(BJ)": -1.12, "ωB97M-V": -1.02, "spread": "0.38 eV (40%)"}, "vibrations": "calculated", "desorption": {"log10_prefactor_per_second_at_250_C": 18.0, "log10_rate_constant_per_second": {"r²SCAN+rVV10": [8.0, 9.9, 11.2], "rev-vdW-DF2": [10.4, 11.9, 12.9], "optB88-vdW": [7.4, 9.4, 10.8], "HSE06-D3(BJ)": [5.9, 8.2, 9.8], "ωB97M-V": [7.0, 9.2, 10.6], "spread": [4.5, 3.7, 3.1]}}}, "fastest_reaction_by_r²SCAN+rVV10_at_250_C": {"equation": "Ru(dmbd)(CO)₃ → Ru(dmbd)(CO)₂* + CO", "sort": "loss of its CO to the gas", "lengths_at_its_top_Å": {"Ru–C, parting": 2.54, "Ru–O, forming": 2.66}, "barrier_eV": {"r²SCAN+rVV10": 1.39, "rev-vdW-DF2": 1.44, "optB88-vdW": 1.37, "HSE06-D3(BJ)": 1.57, "ωB97M-V": 1.47, "spread": "0.20 eV (14%)"}, "top_eV": {"r²SCAN+rVV10": 0.45, "rev-vdW-DF2": 0.71, "optB88-vdW": 0.38, "HSE06-D3(BJ)": 0.45, "ωB97M-V": 0.45, "spread": "0.33 eV (73%)"}, "reaction_energy_with_the_by_product_in_the_gas_eV": {"r²SCAN+rVV10": 0.39, "rev-vdW-DF2": 0.63, "optB88-vdW": 0.36, "HSE06-D3(BJ)": 0.23, "ωB97M-V": 0.15, "spread": "0.48 eV (123%)"}, "desorption_barrier_of_the_by_product_eV": {"r²SCAN+rVV10": 0.56, "rev-vdW-DF2": 0.49, "optB88-vdW": 0.57, "HSE06-D3(BJ)": 0.54, "ωB97M-V": 0.53, "spread": "0.08 eV (14%)"}, "vibrations": "calculated", "log10_prefactor_per_second_at_250_C": 12.0}, "log10_rate_of_the_fastest_reaction_per_site_per_second": {"r²SCAN+rVV10": [-6.7, -7.0, -6.2], "rev-vdW-DF2": [-11.3, -9.5, -8.3], "optB88-vdW": [-7.4, -6.4, -5.6], "HSE06-D3(BJ)": [-4.0, -6.2, -6.3], "ωB97M-V": [-8.1, -7.1, -6.2], "spread": [7.3, 3.3, 2.7]}, "other_reactions": [{"equation": "Ru(dmbd)(CO)₃ → RuC₉H₁₀O₃*, with new covalent bonds", "doubts": ["Some of these results are doubtful; see the notes after them."], "r²SCAN+rVV10": {"top_eV": -0.08, "reaction_energy_eV": -0.84}, "notes_on_the_results": {"doubts": ["At 250 °C its product mostly falls back.", "Its reaction energy is that of a lower form of the product, to which no way was calculated."]}}, {"equation": "O–H* + Ru(dmbd)(CO)₃ → O–Ru(CO)₃(dmbd·H)*", "doubts": ["Some of these results are doubtful; see the notes after them."], "r²SCAN+rVV10": {"top_eV": 0.17, "reaction_energy_eV": -0.5}, "notes_on_the_results": {"doubts": ["At 250 °C its product mostly falls back.", "Its saddle is DFT's version of a proposed path's top, and wasn't joined to the reactants and the product, so a higher one may lie on the way.", "Its reaction energy is that of a lower form of the product, to which no way was calculated."]}}]}}, "co_reactant_on_the_clean_surface": {"Ru(0001)": {"cell": "1.01 nm², 64 atoms before the gas, 3×3 k-points and 510 eV", "doubts": ["Some of these results are doubtful; see the notes after them."], "whole_molecule": {"held_by": "2 bonds between its H and the face's Ru", "shortest_distances_Å": {"its H to the face's Ru": 1.7}, "its_most_stretched_bond": "H–H, by 28%", "bader_charge_of_the_bound_molecule_e": -0.07, "binding_energy_eV": {"r²SCAN+rVV10": -0.68, "rev-vdW-DF2": -0.51, "optB88-vdW": -0.43, "spread": "0.25 eV (37%)"}, "vibrations": "calculated", "desorption": {"log10_prefactor_per_second_at_250_C": 14.7, "log10_rate_constant_per_second": {"r²SCAN+rVV10": [7.1, 8.5, 9.5], "rev-vdW-DF2": [9.1, 10.2, 10.9], "optB88-vdW": [10.1, 11.0, 11.6], "spread": [3.0, 2.5, 2.1]}}}, "fastest_reaction_by_r²SCAN+rVV10_at_250_C": {"equation": "H₂ → H* + H*", "doubts": ["Some of these results are doubtful; see the notes after them."], "sort": "scission of its H–H bond", "lengths_at_its_top_Å": {"H–H, parting": 1.17}, "bader_charge_of_the_gas's_atoms_at_its_end_e": -0.56, "barrier_eV": {"r²SCAN+rVV10": 0.02, "rev-vdW-DF2": 0.03, "optB88-vdW": 0.04, "spread": "0.02 eV"}, "top_eV": {"r²SCAN+rVV10": -0.66, "rev-vdW-DF2": -0.48, "optB88-vdW": -0.38, "spread": "0.28 eV (42%)"}, "reaction_energy_eV": {"r²SCAN+rVV10": -1.38, "rev-vdW-DF2": -1.17, "optB88-vdW": -1.04, "spread": "0.34 eV (25%)"}, "vibrations": "calculated", "notes_on_the_results": {"doubts": ["By r²SCAN+rVV10 at 250 °C its H could return within a second, so its rate holds only if that H is carried off."]}}, "log10_rate_of_the_fastest_reaction_per_site_per_second": {"r²SCAN+rVV10": [6.3, 6.2, 6.2], "rev-vdW-DF2": [6.3, 6.2, 6.2], "optB88-vdW": [6.3, 6.2, 6.2], "spread": [0.0, 0.0, 0.0]}, "notes_on_the_results": {"doubts": ["The bound molecule has a bond far longer than in the gas (H–H, by 28%), so it's only loosely called whole."]}}}, "co_reactant_on_what_the_precursor_leaves_at_250_C": {"ZrO₂": {"the_fragment": "It's the product of Ru(dmbd)(CO)₃ → Ru(dmbd)(CO)₂* + CO. The fragment is taken as given. By r²SCAN+rVV10 at 250 °C and 10 Pa it forms at 10^-7.0 s⁻¹ for each site. An atom that is called the face's may be the fragment's.", "cell": "1.33 nm², 147 atoms before the gas, 1×1 k-points and 540 eV", "doubts": ["Some of these results are doubtful; see the notes after them."], "whole_molecule": {"held_by": "no bond or hydrogen bond, going by distances", "shortest_distances_Å": {"its H to the face's Zr": 2.59}, "bader_charge_of_the_bound_molecule_e": 0.0, "binding_energy_eV": {"r²SCAN+rVV10": -0.2, "rev-vdW-DF2": -0.16, "optB88-vdW": -0.2, "HSE06-D3(BJ)": -0.21, "ωB97M-V": -0.22, "spread": "0.06 eV (30%)"}, "vibrations": "calculated", "desorption": {"log10_prefactor_per_second_at_250_C": 14.0, "log10_rate_constant_per_second": {"r²SCAN+rVV10": [12.8, 13.0, "at once"], "rev-vdW-DF2": ["at once", "at once", "at once"], "optB88-vdW": [12.8, "at once", "at once"], "HSE06-D3(BJ)": [12.6, 12.9, 13.1], "ωB97M-V": [12.6, 12.9, 13.0]}}}, "fastest_reaction_by_r²SCAN+rVV10_at_250_C": {"equation": "Ru(dmbd)(CO)₂* + H₂ → Ru(dmbd)(CO)₂(H₂), which leaves the face", "sort": "displacement of the whole fragment from the face", "lengths_at_its_top_Å": {"Ru–O, parting": 3.1, "Ru–H, forming": 2.2}, "barrier_eV": {"r²SCAN+rVV10": 0.81, "rev-vdW-DF2": 0.71, "optB88-vdW": 0.73, "HSE06-D3(BJ)": 0.82, "ωB97M-V": 0.78, "spread": "0.11 eV (14%)"}, "top_eV": {"r²SCAN+rVV10": 0.61, "rev-vdW-DF2": 0.54, "optB88-vdW": 0.53, "HSE06-D3(BJ)": 0.6, "ωB97M-V": 0.56, "spread": "0.08 eV (13%)"}, "reaction_energy_with_the_by_product_in_the_gas_eV": {"r²SCAN+rVV10": 0.83, "rev-vdW-DF2": 0.6, "optB88-vdW": 0.89, "HSE06-D3(BJ)": 0.85, "ωB97M-V": 0.72, "spread": "0.29 eV (35%)"}, "desorption_barrier_of_the_by_product_eV": {"r²SCAN+rVV10": 0.69, "rev-vdW-DF2": 0.53, "optB88-vdW": 0.72, "HSE06-D3(BJ)": 0.77, "ωB97M-V": 0.69, "spread": "0.24 eV (35%)"}, "vibrations": "calculated", "log10_prefactor_per_second_at_250_C": 13.7}, "log10_rate_of_the_fastest_reaction_per_site_per_second": {"r²SCAN+rVV10": [-2.2, -0.7, 0.4], "rev-vdW-DF2": [-1.4, 0.0, 0.9], "optB88-vdW": [-1.3, 0.0, 1.0], "HSE06-D3(BJ)": [-2.1, -0.6, 0.4], "ωB97M-V": [-1.6, -0.2, 0.7], "spread": [0.9, 0.7, 0.6]}, "other_reactions": [{"equation": "Ru(dmbd)(CO)₂* + H₂ → RuH(CO)₂(dmbd·H)*", "no_result": "DFT followed it, but its top, its product or its rate was unsound, so its values are left out. As calculated it wasn't clearly faster than those that are given, though it might be."}, {"equation": "Ru(dmbd)(CO)₂* + H₂ → Ru(dmbd)(CO)(H₂)* + CO", "r²SCAN+rVV10": {"top_eV": 1.61, "reaction_energy_with_the_by_product_in_the_gas_eV": 1.37}}], "notes_on_the_results": {"doubts": ["D3's coefficients for Ru switch near these structures, by a step of about 0.12 eV for each such atom, so HSE06-D3(BJ)'s values are less sure."]}}}, "comparison": {"about": "These are calculated steps on ideal slabs, and no forecast of whether or where a film grows, even where the methods agree. A rule that we built on such steps called 22 of 50 published cases of selective deposition rightly (44%), where always saying “no selectivity” gets 25. What follows comes from the same states as the rates above. The precursor's uptake is how often an empty site gains it for at least a second. Where the bound molecule stays that long, every collision is assumed to count, less any that a calculated saddle before that state turns back. Otherwise it's the collisions times the chance of its likeliest reaction that leaves its central atom there. It has a range where a product can fall back or carry that atom off, or where the whole molecule, if it ignored its neighbours, would fill most sites but leaves within a second, as the further step that uses that state up takes a second or no time. Where r²SCAN+rVV10 has a by-product leave within that second, its calculated exit is the further step, and gives no range.", "log10_of_the_precursor's_uptake_on_Ru(0001)_over_that_on_ZrO₂": {"r²SCAN+rVV10": ["7.3 to 10.9", "7.3 to 11.2", "7.3 to 10.3"], "rev-vdW-DF2": ["10.9 to 15.5", "10.2 to 13.7", "9.7 to 12.4"], "optB88-vdW": ["7.9 to 11.6", "7.6 to 10.5", "7.4 to 9.8"], "spread": [4.6, 3.2, 2.6]}, "at_250_C": "By r²SCAN+rVV10, on Ru(0001) the precursor binds by 4.1 eV and stays, and is assumed to be taken up at every collision, which is an upper limit, as any barrier on its way in is left out. On ZrO₂ the precursor is taken up by reacting (Ru(dmbd)(CO)₃ → Ru(dmbd)(CO)₂* + CO), at about 10^-7 s⁻¹, or at about 10^-3 s⁻¹ if the product of another path (Ru(dmbd)(CO)₃ → RuC₉H₁₀O₃*, with new covalent bonds), which can fall back, is used up at once. Its calculated uptake is at least tenfold faster on Ru(0001) by all 3 methods."}}